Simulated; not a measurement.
{"formula": "Ac2MgZrO6", "space_group": "P2_1/c", "property": "orbital make-up of the electronic states", "method": {"name": "r²SCAN, with Löwdin's projections of the states", "program": "our DFT code", "known_error": "In our tests on 61 crystals, our DFT code and VASP agreed within 0.05 eV on a centre and 1 point on a share nine times in ten, but another choice of orbitals often changes a share by 10 to 60% of itself, and typically moves a centre by 0.1 eV, or by 0.3 for an early metal's d and 0.7 for a metal's p."}, "notes": ["Our DFT code projects the states on free atoms' orbitals, made orthogonal by Löwdin's method, and our own script averages over energy, so counts and shares are approximate.", "A shell's centre is the mean energy of the middle 80% of its filled states, over all its element's atoms, and its marks are the means around their 10% and 90% points. Its count includes its share of the bonds, so a formally empty shell has one too.", "What a shell has below the lowest energy that is counted, as in the 2s bands of N, O and F, is left out, so its count can be short.", "Energies are from the valence-band top, and states are counted down to −12 eV. A shell may have gaps between its marks, so its centre is a mean and needn't be a level. Weight in a distant band can pull a mark far out, and the centre too.", "The shares of the highest filled and the lowest empty state are means over any states that are degenerate with them. Those within 0.3 eV can differ, since a flatter band nearby can outweigh that state.", "The rest of the states lies in shells that aren't named, such as most elements' outer s, or in no orbital, as between the atoms. Most metals' empty p shells aren't projected on, so their neighbours' counts and shares take in part of that weight.", "The d shell of Ac is wide enough to take in part of the neighbours' states, so its weight in the filled states can be too high.", "The f shell of Ac is empty in the free atom, so its count is mixed in from other states, and its weight in the filled states depends much on the projection.", "r²SCAN puts the empty f levels of Ac too low, so their share of the lowest empty states can be too high.", "The values leave out spin–orbit coupling.", "The remaining notes are on the crystal's structure and ground state.", "The gap in r²SCAN is typically 20 to 30% too narrow, by our tests."], "values": {"filled_shells": {"Ac 6d": {"electrons_per_atom": 1.1, "centre_eV": -2.08, "lower_mark_eV": -3.3, "upper_mark_eV": -0.8}, "Ac 5f": {"electrons_per_atom": 0.4, "centre_eV": -1.55, "lower_mark_eV": -3.2, "upper_mark_eV": -0.5}, "Zr 4d": {"electrons_per_atom": 1.8, "centre_eV": -2.53, "lower_mark_eV": -3.5, "upper_mark_eV": -1.4}, "O 2p": {"electrons_per_atom": 4.9, "centre_eV": -1.49, "lower_mark_eV": -3.1, "upper_mark_eV": -0.3}}, "shares_within_0.3_eV_of_the_valence_band_top_percent": {"O 2p": 93, "Ac 6d": 2, "Ac 5f": 1, "the rest": 4}, "shares_within_0.3_eV_of_the_conduction_band_bottom_percent": {"Zr 4d": 58, "Ac 6d": 18, "O 2p": 13, "Ac 5f": 8, "the rest": 4}, "shares_of_the_highest_filled_state_percent": {"O 2p": 96, "Ac 6d": 1, "Ac 5f": 1, "the rest": 3}, "shares_of_the_lowest_empty_state_percent": {"Zr 4d": 60, "Ac 6d": 14, "O 2p": 12, "Ac 5f": 10, "the rest": 3}}, "structure": {"cell": {"a": 5.802, "b": 5.817, "c": 10.036, "beta": 125.19}, "sites": [["Mg", "2a", 0, 0, 0], ["Ac", "4e", 0.2424, 0.029, 0.7491], ["Zr", "2d", 0.5, 0, 0.5], ["O", "4e", 0.1772, 0.2159, 0.4595], ["O", "4e", 0.2415, 0.7174, 0.4579], ["O", "4e", 0.328, 0.0182, 0.2508]], "relaxed_in": "r²SCAN", "starting_structure": "a calculated one from the Alexandria database"}, "ground_state": {"method": "r²SCAN", "program": "our DFT code", "energy_above_hull_meV_per_atom": 0, "magnetic_order": "none"}, "run_times": {"this_property": ["Our DFT code, r²SCAN single point with density of states (20 atoms, 75 k-points, 700-point k-mesh for the density of states): 94 s on 16 vCPUs (Intel Xeon)."]}}